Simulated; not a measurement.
{"formula": "Ba4Sr15Mg", "space_group": "P4/mmm", "property": "orbital make-up of the electronic states", "method": {"name": "r²SCAN, with Löwdin's projections of the states", "program": "our DFT code", "known_error": "In our tests on 61 crystals, our DFT code and VASP agreed within 0.05 eV on a centre and 1 point on a share nine times in ten, but another choice of orbitals often changes a share by 10 to 60% of itself, and typically moves a centre by 0.1 eV, or by 0.3 for an early metal's d and 0.7 for a metal's p."}, "notes": ["Our DFT code projects the states on free atoms' orbitals, made orthogonal by Löwdin's method, and our own script averages over energy, so counts and shares are approximate.", "Densities of states are of both spins, and are converged to about 5%, except beside narrow peaks and in dips. Those at the Fermi level are averaged over about 0.1 eV, so beside a steep edge they take in its tail.", "The rest of the states lies in shells that aren't named, such as most elements' outer s, or in no orbital, as between the atoms. Most metals' empty p shells aren't projected on, so their neighbours' counts and shares take in part of that weight.", "The empty d shells of Ba and Sr are projected on for the shares, and not for the counts.", "The d shells of Ba and Sr are wide enough to take in part of the neighbours' states, so their weight at the Fermi level can be too high."], "caution": "Some of these results are doubtful; see the notes after them.", "structure": {"cell": {"a": 5.907, "c": 32.333}, "sites": [["Ba", "2g", 0, 0, 0.1859], ["Ba", "2g", 0, 0, 0.3948], ["Sr", "1c", 0.5, 0.5, 0], ["Sr", "2e", 0, 0.5, 0.5], ["Sr", "2h", 0.5, 0.5, 0.1843], ["Sr", "2h", 0.5, 0.5, 0.3949], ["Sr", "4i", 0, 0.5, 0.0817], ["Sr", "4i", 0, 0.5, 0.2899], ["Mg", "1a", 0, 0, 0]], "relaxed_in": "r²SCAN", "starting_structure": "a calculated one from the Alexandria database"}, "values": {"states_at_the_fermi_level_per_eV_per_atom": 0.62, "mean_states_per_eV_per_atom_in_ranges_from_the_fermi_level": {"−1.5 to 0 eV": 0.88, "−0.3 to 0 eV": 0.61, "0 to 0.3 eV": 1.11, "0 to 1.5 eV": 1.73}, "shares_at_the_fermi_level_percent": {"Sr 4d": 67, "Ba 5d": 11, "the rest": 22}, "states_at_the_fermi_level_per_eV_per_atom_of_its_element": {"Ba 5d": 0.36, "Sr 4d": 0.55}, "filled_shells": null}, "ground_state": {"method": "r²SCAN", "program": "our DFT code", "energy_above_hull_meV_per_atom": 26, "magnetic_order": "antiferromagnetic"}, "notes_on_the_results": {"notes": ["Within 1.5 eV of the Fermi level the density of states, per eV and atom and averaged over about 0.1 eV, is highest (2.08) at +1.35 eV. Within 1.5 eV of the Fermi level it is lowest (0.57) at −0.10 eV.", "A run for this analysis departs from the ground state's: a moment differs by 0.18 μB. So one of the two isn't converged, or they are in different states. For that reason its figures, which follow, don't count as the crystal's values. Filled states per atom, of the shells that this analysis covers, with their centre, and in brackets their mean energies around the 10% and the 90% mark: Ba 5p, 6.0 electrons at −14.70 eV (−14.72 to −14.66). Energies are from the Fermi level, and states are counted down to −17 eV. A shell may have gaps between its marks, and a little weight in a distant band can pull either one far out.", "The remaining notes are on the crystal's structure and ground state.", "DFT often gives a metal weak moments that the real one lacks, so this one's may not be real."]}, "run_times": {"this_property": ["Our DFT code, r²SCAN single point with density of states, 2 runs (40 atoms, 108 k-points, 363-point k-mesh for the density of states, spin-polarised): 42 to 44 min each on 16 vCPUs (AMD EPYC).", "Our DFT code, r²SCAN single point with density of states, 4 runs (40 atoms, 363-point k-mesh for the density of states, spin-polarised): from 28 min (243 k-points) to 49 min (108 k-points) on 32 vCPUs, summing to 2.3 h.", "Together these used 97 vCPU-hours.", "Of these, the runs added for the analysis of the Fermi level (methods run: r²SCAN) used 29 vCPU-hours.", "Of these, the runs added for the analysis of the shells (methods run: r²SCAN) used 68 vCPU-hours.", "A calculation may also rest on runs that weren't added for it."]}}